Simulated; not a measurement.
{"formula": "Sc3HfZn8", "space_group": "P3m1", "property": "plasma frequency and Fermi velocity", "method": {"name": "r²SCAN", "program": "The DFT code and BoltzTraP2 26.3.1", "known_error": "In our tests on 28 metals, its plasma frequencies missed the measured ones by 13% in the median and were mostly too high, most of all in the magnets Fe and FeSn, at 1.7 and 2.6 times the measured."}, "notes": ["BoltzTraP2 interpolated the bands from 949 irreducible k-points. The sums over the Fermi surface are at 300 K, without spin–orbit coupling. The plasma frequency is Drude's, unscreened. All electrons are taken to have one mean free path λ, which isn't calculated. Correlations that make electrons heavier are left out.", "These are the figures of the magnetic order that is given, and can change much with that order.", "The remaining notes are on the crystal's structure and ground state.", "r²SCAN can give a metal moments that are too large, or that the real one lacks, and can choose the wrong order."], "values": {"plasma_frequency_eV": 3.11, "rms_fermi_velocity_1e5_m_per_s": 3.19, "resistivity_times_mean_free_path_1e-16_ohm_m2": 18.0, "lowest_plasma_frequency_eV": 2.89, "highest_plasma_frequency_eV": 3.21, "resistivity_times_mean_free_path_along_best_axis_1e-16_ohm_m2": 17.7, "resistivity_times_mean_free_path_along_worst_axis_1e-16_ohm_m2": 18.6, "spin_polarisation_of_current_percent": -30}, "structure": {"cell": {"a": 5.209, "c": 8.387}, "sites": [["Sc", "1a", 0, 0, 0], ["Sc", "1a", 0, 0, 0.3772], ["Sc", "1b", "1/3", "2/3", 0.5067], ["Hf", "1b", "1/3", "2/3", 0.8757], ["Zn", "1c", "2/3", "1/3", 0.438], ["Zn", "1c", "2/3", "1/3", 0.9381], ["Zn", "3d", 0.4954, 0.5046, 0.1876], ["Zn", "3d", 0.8373, 0.1627, 0.6908]], "relaxed_in": "r²SCAN", "starting_structure": "a calculated one from the Alexandria database"}, "ground_state": {"method": "r²SCAN", "program": "dft", "energy_above_hull_meV_per_atom": 29, "magnetic_order": "ferromagnetic"}, "notes_on_the_results": {"notes": ["The plasma frequency is 3.21 eV in the ab plane and 2.89 along c, with a root mean square of 3.11.", "The resistivity times λ is 17.7 × 10⁻¹⁶ Ω m² in the ab plane and 18.6 along c, with a harmonic mean of 18.0.", "The mean plasma frequency is 1.83 eV for the majority spin and 2.51 eV for the minority spin, which add in squares. In these sums the two spins have 0.32 and 0.28 states per eV and atom, with root-mean-square velocities of 2.57 and 3.77 × 10⁵ m/s. With one relaxation time, the current's spin polarisation is 30%, in favour of the minority spin."]}, "run_times": {"this_property": ["r²SCAN single point with band energies, 7 runs (12 atoms, 450 k-points, spin-polarised): from 23 s (bands at 54 k-points) to 3.6 min (bands at 949 k-points) on 16 vCPUs (Intel Xeon), summing to 12 min.", "BoltzTraP2, band interpolation and Boltzmann transport, 4 runs (12 atoms, 19 bands): from 5 s (54 irreducible k-points) to 12 s (949 irreducible k-points) on 4 vCPUs (Intel Xeon), summing to 29 s.", "Together these used 3.1 vCPU-hours."]}}